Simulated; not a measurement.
{"formula": "Sc3HfZn2", "space_group": "P4/mmm", "property": "magnetic ground state among collinear orders", "method": {"name": "r²SCAN", "program": "dft", "known_error": "On metals with no moment on V to Ni or in an f shell in our tests, it told rightly whether a magnet has a net moment or is an antiferromagnet in 4 of 7, gave moments to 7 of 18 that have no magnetic order, and made weak magnets' moments several times too large. Its competing phases and elements may have used any of our builds. Put on one zero, their energies agreed within 0.13 meV per atom in nine of ten, but about one magnetic run in fifty ended in another state."}, "notes": ["The values leave out spin–orbit coupling."], "structure": {"cell": {"a": 3.241, "c": 11.495}, "sites": [["Sc", "1a", 0, 0, 0], ["Sc", "2g", 0, 0, 0.3056], ["Hf", "1d", 0.5, 0.5, 0.5], ["Zn", "2h", 0.5, 0.5, 0.1497]], "relaxed_in": "r²SCAN", "starting_structure": "a calculated one from the Alexandria database"}, "values": {"magnetic_order": "none", "kind_of_order_is_decided_in_this_method": true, "net_moment_μB_per_formula_unit": 0.0}, "ground_state": {"method": "r²SCAN", "program": "dft", "energy_above_hull_meV_per_atom": 44}, "notes_on_the_results": {"notes": ["No lower state came from starting with parallel or opposed spins."]}}